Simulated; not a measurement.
{"formula": "BaMgBiF", "space_group": "P4/nmm", "property": "Seebeck coefficient against doping and temperature", "of": {"carriers": "electrons"}, "method": {"name": "Boltzmann equation at a constant relaxation time, on r²SCAN's bands with spin–orbit coupling and without rVV10", "program": "The DFT code and BoltzTraP2 26.3.1", "known_error": "In our tests on 18 doped crystals with gaps under 1 eV in r²SCAN, it missed 76 measured coefficients by 24 μV/K in the median, and nine in ten by under 100. Our checks add no k-points between the lines that a note describes, so a value can occasionally be off by several times what they show, above all where many bands cross near an edge, as in a supercell."}, "notes": ["Each mass is that of one parabolic band with as many electrons and the same conductivity or Seebeck coefficient. Those are of the electrons alone, and count the undoped crystal's own among them.", "The values without an axis are for grains of all orientations side by side.", "While one sign of carrier conducts, the coefficient depends on how the relaxation time changes with energy, and not on its length. The second set of values has scattering in proportion to the density of states, which in doped crystals missed measurements by more, nearly always falling short, and sometimes had the wrong sign.", "Doping only moves the Fermi level in the static crystal's bands, which is crude at 10²¹ per cm³. Phonon drag and polarons are left out, and whether the crystal can be so doped or so heated isn't calculated.", "The remaining notes are on the crystal's structure and ground state.", "Without spin–orbit coupling, the gap in r²SCAN+rVV10 of a compound of Pb, Bi or Po can be far wider than the real one, as it is in PbTe and Bi₂Te₃.", "With spin–orbit coupling a gap in r²SCAN+rVV10 is usually too narrow, so it needn't be nearer the real one than the gap without."], "caution": "Some of these results are doubtful; see the notes after them.", "values": {"net_doping_per_cm3": [1e+18, 1e+19, 1e+20, 1e+21], "seebeck_coefficient_microvolt_per_K": {"300 K": [-386, -196, -64, -37], "600 K": [-486, -292, -136, -71], "900 K": [-457, -371, -203, -100]}, "seebeck_coefficient_with_scattering_by_density_of_states_microvolt_per_K": {"300 K": [-343, -155, -24, -18], "600 K": [-423, -228, -58, -27], "900 K": [-417, -279, -99, -32]}, "seebeck_coefficient_by_axis_microvolt_per_K": {"a": {"300 K": [-384, -194, -63, -34], "600 K": [-482, -289, -132, -66], "900 K": [-435, -363, -195, -95]}, "c": {"300 K": [-403, -211, -67, -47], "600 K": [-507, -313, -162, -87], "900 K": [-595, -411, -244, -116]}}, "conductivity_over_relaxation_time_1e18_per_ohm_m_s": {"300 K": [0.074, 0.73, 6.3, 44], "600 K": [0.067, 0.66, 5.9, 43], "900 K": [0.072, 0.59, 5.4, 42]}, "conductivity_over_relaxation_time_by_axis_1e18_per_ohm_m_s": {"a": {"300 K": [0.098, 0.96, 8.1, 50], "600 K": [0.088, 0.86, 7.5, 49], "900 K": [0.093, 0.75, 6.8, 48]}, "c": {"300 K": [0.025, 0.26, 2.6, 32], "600 K": [0.026, 0.26, 2.6, 31], "900 K": [0.03, 0.27, 2.7, 31]}}, "undoped_seebeck_coefficient_microvolt_per_K": {"600 K": -66, "900 K": -72}, "undoped_seebeck_coefficient_with_scattering_by_density_of_states_microvolt_per_K": {"600 K": -344, "900 K": -216}, "undoped_seebeck_coefficient_by_axis_microvolt_per_K": {"a": {"600 K": -5, "900 K": -16}, "c": {"600 K": -862, "900 K": -674}}, "undoped_conductivity_over_relaxation_time_1e18_per_ohm_m_s": {"600 K": 0.0016, "900 K": 0.038}, "undoped_conductivity_over_relaxation_time_by_axis_1e18_per_ohm_m_s": {"a": {"600 K": 0.0022, "900 K": 0.053}, "c": {"600 K": 0.00034, "900 K": 0.0098}}, "undoped_carriers_of_each_sign_per_cm3": {"600 K": 1.3e+16, "900 K": 3.6e+17}, "fermi_level_above_the_conduction_band_bottom_eV": {"300 K": [-0.05, 0.02, 0.16, 0.44], "600 K": [-0.16, -0.04, 0.14, 0.43], "900 K": [-0.29, -0.12, 0.09, 0.41]}, "conductivity_mass_in_electron_masses": {"300 K": [0.38, 0.39, 0.45, 0.64], "600 K": [0.42, 0.43, 0.48, 0.65], "900 K": [0.47, 0.48, 0.52, 0.67]}, "seebeck_mass_in_electron_masses": {"300 K": [0.43, 0.43, 0.47, 1.3], "600 K": [0.47, 0.48, 0.58, 1.2], "900 K": [0.59, 0.6, 0.71, 1.2]}, "highest_power_factor_over_relaxation_time_1e10_W_per_m_K2_s": {"300 K": 6.4, "600 K": 22, "900 K": 43}, "doping_at_that_power_factor_per_cm3": {"300 K": 7e+20, "600 K": 9e+20, "900 K": 1e+21}, "seebeck_coefficient_at_that_power_factor_microvolt_per_K": {"300 K": -45, "600 K": -75, "900 K": -100}, "with_a_coefficient_of_at_least_100_microvolt_per_K": {"highest_power_factor_over_relaxation_time_1e10_W_per_m_K2_s": {"300 K": 3.0, "600 K": 18}, "doping_at_that_power_factor_per_cm3": {"300 K": 2e+19, "600 K": 4e+20}, "seebeck_coefficient_at_that_power_factor_microvolt_per_K": {"300 K": -141, "600 K": -100}}, "gap_of_these_bands_eV": 0.83}, "structure": {"origin_choice": 2, "cell": {"a": 4.656, "c": 9.748}, "sites": [["Ba", "2c", 0.25, 0.25, 0.3655], ["Mg", "2a", 0.75, 0.25, 0], ["Bi", "2c", 0.25, 0.25, 0.8156], ["F", "2b", 0.75, 0.25, 0.5]], "relaxed_in": "r²SCAN+rVV10", "starting_structure": "a calculated one, made by putting other elements into a structure from the Materials Project or the Crystallography Open Database and relaxing it with the learned potential PET-OMat"}, "ground_state": {"method": "r²SCAN+rVV10", "program": "dft", "energy_above_hull_meV_per_atom": 0, "magnetic_order": "none"}, "notes_on_the_results": {"notes": ["The undoped crystal's own electrons and holes change the coefficient by 10 μV/K or more up to 10¹⁸ per cm³ at 900 K, and the second set's often at heavier doping and lower temperature too. Those values hang on the gap, and on giving electrons and holes the same relaxation time. r²SCAN usually makes a gap too narrow. HSE06 gives these bands a gap of 0.90 eV.", "The bands have a gap of 0.83 eV, against a gap of 1.38 eV without spin–orbit coupling.", "Within 0.3 eV of their bottom, the conduction bands have minima at Γ (one valley) and at M (one valley, shared by 2 bands, 0.27 eV higher). Valleys with a barrier of under 15 meV between them count as one. Where two bands cross, the interpolation can make the crossing look like a valley.", "The sums count the calculated bands' states within 1.2 eV of the band edges, with BoltzTraP2's limit on the Fermi function's argument (fd._FD_XMAX) set to 60. For the second set, our script finds the mean squared velocity at each energy in bins of 0.005 meV, on up to eight randomly shifted k-meshes.", "BoltzTraP2 interpolated the bands from 255 k-points that symmetry leaves distinct, and misses further points near the edges by about 1 meV. The crystal's lattice planes lie up to 9.7 Å apart, so each k-point near a band edge was put on a line of 12 across the zone, at right angles to those planes. As a check, the sums were repeated with lines of half as many, and with a Fourier series that is smoother from one line to the next, each time with other random shifts. That changes the given tables of Seebeck coefficients and conductivities by 1% or less, with a coefficient's size taken as at least 86 μV/K and at most 500.", "The undoped values hang on the gap, and the coefficient above all on the assumption that electrons and holes have the same relaxation time. At 600 K they hold only for a perfect crystal, since a real one's defects can outnumber so few carriers. At 300 K so few carriers cross the gap that they aren't given.", "The highest power factor is sought among the dopings of 10¹⁷ to 10²¹ per cm³ that give the coefficient the carriers' own sign, and leave the Fermi level within 0.5 eV of the gap. At 900 K it is still rising at one of those limits. At 300 and 600 K its coefficient is under 100 μV/K in size, so the carriers' own conduction of heat would leave a poor thermoelectric."]}, "run_times": {"this_property": ["r²SCAN single point, 2 runs (8 atoms): 9 s (75 k-points) and 16 s (192 k-points) on 4 vCPUs (AMD EPYC).", "r²SCAN single point with band energies, 2 runs (8 atoms, 75 k-points): 7 s (bands at 3 k-points) and 25 s (bands at 58 k-points) on 4 vCPUs (AMD EPYC).", "r²SCAN+SOC single point with band energies, 3 runs (8 atoms, 75 k-points): from 12 s (bands at 54 k-points) to 25 s (bands at 79 k-points) on 16 vCPUs (Intel Xeon), summing to 51 s.", "r²SCAN+SOC single point with band energies (8 atoms, 75 k-points, bands at 126 k-points): 2.6 min on 4 vCPUs (Intel Xeon).", "BoltzTraP2, band interpolation and Boltzmann transport, 3 runs (8 atoms, 5 bands): from 6 s (168 irreducible k-points) to 8 s (255 irreducible k-points) on 4 vCPUs (AMD EPYC), summing to 22 s.", "BoltzTraP2, band interpolation and search for valleys (8 atoms, 5 bands, 135 irreducible k-points): 2 s on 4 vCPUs (AMD EPYC).", "Together these used 30 vCPU-minutes."]}}